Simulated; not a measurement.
{"formula": "AgZnGaS3", "space_group": "Cm", "property": "point defect", "of": {"defect": "Zn vacancy"}, "method": {"name": "r²SCAN supercell at one k-point, searched from several starting structures in PBEsol, corrected for its size, and set against HSE06's band edges", "program": "VASP 6.6.1, with our DFT code for the band edges and the permittivity, and pydefect 0.10.1 for the correction", "known_error": "This sort of defect wasn't checked systematically, but donors' levels deeper than 0.1 eV were 0.4 eV from measured ones on average, and anion vacancies' 0.6 eV, and localised holes were up to 0.8 eV too deep; formation energies were 0.5 eV off for Schottky and Frenkel pairs, nearly all in halides, and a like calculation of neutral oxygen vacancies was 0.8 eV off."}, "notes": ["Charges from +2 to −2 were calculated, in a supercell of 48 atoms whose images lie 9.5 Å apart. There, at one mean-value k-point, away from Γ, VASP relaxed 26 defect structures with PBEsol, and then, with r²SCAN, the best at each charge that the defect held. A relaxation stops, often at its first step in the second functional, once it is predicted to gain under 4 meV more in the first or 8 meV in the second, and that gain is counted. One that runs out of steps may have up to 50 meV left. The size correction (after Kumagai and Oba) uses a static permittivity of 8.6 to 9.4 by axis.", "Only the nearest neighbours are listed, so longer bonds may be left out.", "The remaining notes are on the crystal's structure and ground state.", "r²SCAN puts Cu's and Ag's filled d levels too high, so such a compound's gap is typically 0.6 to 1.1 eV too narrow, and can close."], "caution": "Some of these results are doubtful; see the notes after them.", "values": {"host_band_gap_eV": 1.93, "stable_charges": [0, -1, -2], "further_charges_may_be_stable": true, "transition_levels": [{"charges": "0/-1", "above_valence_band_eV": null, "below_conduction_band_eV": null}, {"charges": "-1/-2", "above_valence_band_eV": 0.87, "below_conduction_band_eV": 1.06, "kind": "hole localised at the defect"}], "formation_energy_with_fermi_level_at_valence_band_top_eV": {"0": null, "-1": 1.77, "-2": 2.64}, "formation_energy_with_fermi_level_in_mid_gap_eV": 0.71, "growth_for_these_energies": {"favours_the_defect": "most", "chemical_potentials_from_elements_at_0_K_eV": {"Zn": -1.96}, "in_equilibrium_with": ["the phases into which the crystal would decompose, in its place", "elemental S", "solid ZnS from the Materials Project"]}, "opposite_growth": {"chemical_potentials_from_elements_at_0_K_eV": {"Zn": -1.17}, "in_equilibrium_with": ["the phases into which the crystal would decompose, in its place", "elemental Ag", "solid AgGaS₂ from the Materials Project", "solid ZnGa₂S₄ from the Materials Project"], "adds_to_formation_energy_eV": 0.8}, "unpaired_electrons": {"-1": 1, "-2": 0}}, "structure": {"cell": {"a": 12.933, "b": 3.798, "c": 5.666, "beta": 115.86}, "sites": [["Ag", "2a", 0, 0, 0], ["Zn", "2a", 0.3326, 0, 0.3155], ["Ga", "2a", 0.6638, 0, 0.6643], ["S", "2a", 0.1777, 0, 0.4378], ["S", "2a", 0.4986, 0, 0.6981], ["S", "2a", 0.8182, 0, 0.0662]], "relaxed_in": "r²SCAN", "starting_structure": "a calculated one, made by putting other elements into a structure from the Materials Project or the Crystallography Open Database and relaxing it with the learned potential PET-OMat"}, "ground_state": {"method": "r²SCAN", "program": "our DFT code", "energy_above_hull_meV_per_atom": 22, "magnetic_order": "none"}, "notes_on_the_results": {"notes": ["Aligned by the mean electrostatic potential, HSE06's valence-band top lies 0.47 eV below r²SCAN's, and its conduction-band bottom 0.21 eV above r²SCAN's, whose gap is 1.25 eV with the supercell's settings. Unless it is said below, a deep level stays put while those edges move, so its depth changes by that edge's shift.", "The level (0/−1) isn't given: a further hole may well be held like the one before it, but this method can't show how deeply. At the level (−1/−2) the hole is localised on and around one S (one with 2 Ag and 1 Ga neighbours). Its energy is taken from the orbital that it empties, in the distorted cell with that orbital filled, since r²SCAN would spread it out, and moves with the valence-band top from r²SCAN to HSE06. In our tests holes that spread this far over their neighbours came out 0.2 to 0.3 eV too deep in a cell of the usual size. It isn't known whether the defect can turn positive.", "At a charge of −2, its 4 nearest S (at first 2.29 to 2.39 Å away) move about 0.1 Å inwards. At a charge of −1 the defect has the localised hole. 26% of its orbital is on one S, with 36% in all on two Ag and 19% in all on two more S nearby. The first S's bond to Ga, of 2.17 Å, lengthens by 0.06 Å, and its 2 bonds to Ag, of 2.50 Å, shorten by 0.07 Å.", "At a charge of 0 it or the atoms near it can rearrange, but the best such structure that was found misses being stable by 0.63 eV where it comes nearest: one S atom nearby moves 1.0 Å towards the site, and then has 1 S at 2.11 Å, 1 Zn at 2.34 Å and 1 Ag at 2.53 Å, while one other S atom moves 0.7 Å towards the site.", "These energies put the crystal 22 meV per atom above its competing phases of other formulas, which is within the functional's error, so it is taken as level with them, which narrows the chemical potentials' range or fixes them.", "The following capture's numbers are only for information, and aren't settled, since the carrier is loosely trapped, and in GaN such a one's emission came out 0.8 eV too low. At a charge of −1 the defect can capture an electron from the conduction-band bottom, which frees 1.06 eV. The atoms then move, by 2.7 amu^½ Å in mass-weighted distance, and give 0.20 eV to phonons, so the emission peaks at 0.86 eV. Of that relaxation, 0.05 eV is the correction for the cell's size, mostly for the ions' polarisation beyond it. The motion and its forces are only those within the cell. By the forces that set off that motion, the phonons' mean energy is 33 meV, and so the Huang–Rhys factor is 6.0. That makes the band 0.19 eV wide at half its height in the cold, and 0.25 eV at 300 K. The two states' parabolas cross 0.94 eV up, which is the classical barrier to capture without light. Any error in HSE06's gap passes into these energies.", "At a charge of 0 at least one starting structure didn't settle, or rearranged the whole cell, and is left out. At a charge of 0 or above, the vacancy's holes can bond the anions around it in many ways. So further starting structures brought those anions together, or moved one towards the empty site. The most promising new structures, if any, were also relaxed in r²SCAN, and count where it finds them clearly lower. A still lower one isn't ruled out.", "These further numbers aren't settled. By r²SCAN's own states, at +2, +1, 0, −1 and −2, without the trapped one, (0/−1) lies 0.39 eV inside the valence band.", "These numbers aren't settled, and are only for information. With the Fermi level at the valence-band top, the formation energy came out at 1.58 eV or less at a charge of 0. A bound isn't a run's energy, but that of the next charge with a weakly bound carrier added.", "With the Fermi level at the valence-band top, the formation energy is 2.41 eV at a charge of +2 and 3.06 eV at +1. By these runs those charges are never stable, and in a larger cell the defect may not keep them.", "With the Fermi level less than 0.61 eV below the conduction-band bottom its energy is below zero, so it would form until it had pushed the Fermi level back."]}, "run_times": {"this_property": ["Our DFT code, r²SCAN single point (6 atoms, 64 k-points): 4 s on 4 vCPUs (AMD EPYC 9R45).", "Our DFT code, HSE06 single point with band energies (6 atoms, 135 k-points, bands at 1 k-point): 69 s on 16 vCPUs (Intel Xeon).", "Our DFT code, r²SCAN single point with band energies (6 atoms, 135 k-points, bands at 4 k-points): 13 s on 4 vCPUs (Intel Xeon).", "Our DFT code, r²SCAN DFPT Γ-point phonons, permittivity and Born charges with their ground state (6 atoms, 200 k-points, 1,372-point k-mesh for the density and further k-points of its own for the field's response): 49 s on 16 vCPUs (AMD EPYC).", "pydefect, finite-size charge corrections, 28 runs: 2 to 4 s each on 4 vCPUs (AMD EPYC), summing to 67 s.", "Its runs, timed or not, include those on the perfect crystal, and any on an element, but not those behind its hull of competing phases."]}}